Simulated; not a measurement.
{"formula": "Ni5Zn2", "space_group": "Cccm", "property": "magnetocrystalline anisotropy and orbital moments", "method": {"name": "r²SCAN with spin–orbit coupling, in the projected form, by second variation, summed by tetrahedra, without the spins' canting", "program": "dft", "known_error": "On 20 ferromagnetic metals in our tests, given their measured structures and orders, it had the measured easy direction for 16 and the anisotropy constant within a factor of two for 10, but another order can reverse its sign. r²SCAN has no unique form for spins that can tilt. On 60 random magnets with small cells, in the DFT code but with smearing, older PAW data and coarser k-meshes, the spin–orbit part in its multicollinear form, which we trust less, differed from the projected form's by a median of 21%, and had the other sign for 6."}, "notes": ["The anisotropy field is 2K/M, the magnetic hardness is √(K/μ₀M²), and the bound on the energy product is for a coercivity as large as that field.", "The anisotropy is for 0 K, and includes the dipolar energy. We haven't tested the orbital moments against measurements.", "An element's sites are numbered as they come in the structure."], "caution": "The crystal's structure or ground state is in some doubt; see the notes after the results.", "structure": {"cell": {"a": 6.004, "b": 10.78, "c": 4.998}, "sites": [["Ni", "4a", 0, 0, 0.25], ["Ni", "8h", 0, 0.2285, 0.25], ["Ni", "8l", 0.2201, 0.377, 0], ["Zn", "8l", 0.1949, 0.6061, 0]], "relaxed_in": "r²SCAN", "starting_structure": "a calculated one from the Alexandria database"}, "values": {"anisotropy_constant_MJ_per_m3": 0.099, "anisotropy_energy_meV_per_magnetic_atom": 0.01, "easy_axis": "a", "hard_axis": "c", "direction_is_clear_of_the_k_point_error": true, "anisotropy_field_T": 0.94, "magnetic_hardness_parameter": 1.33, "bound_on_the_energy_product_kJ_per_m3": 14, "spin_magnetisation_T": 0.26, "orbital_moments_μB": {"spins along a": {"Ni1": 0.027, "Ni2": 0.026, "Ni3": 0.044}, "spins along b": {"Ni1": 0.028, "Ni2": 0.032, "Ni3": 0.03}}}, "ground_state": {"method": "r²SCAN", "program": "dft", "energy_above_hull_meV_per_atom": 110, "magnetic_order": "ferromagnetic"}, "notes_on_the_results": {"notes": ["Spin–orbit coupling is added to the collinear state by second variation. In r²SCAN the spin moments within atomic spheres are Ni1 0.41, Ni2 0.43, Ni3 0.41 μB.", "The easiest direction is a. Spins along b cost 0.0100 meV per magnetic atom more, and along c, the hardest, 0.0168. The barrier between the first two is K = 0.099 MJ/m³, to within about 0.036 from the k-points and how they are summed.", "In meV per magnetic atom, the energy along b less that along a is made of +0.0046 from spin–orbit coupling in second variation with smearing, +0.0055 from removing the smearing and −0.0002 from the dipolar fields between the atoms (without a sample's shape). Half the change in each element's spin–orbit energy is Ni +0.0024, Zn +0.0013. That splits what two elements cause together equally between them, and would add up to the first part if second order were exact. The shares leave out what removing the smearing adds, so they are at best a rough guide to which element causes the anisotropy.", "Orbital moments are means over a site's atoms, projected on orthogonalised (Löwdin) atomic orbitals, in second variation, and positive where parallel to the atom's spin.", "The dipolar part is summed over the spin density of the run without spin–orbit coupling. It leaves out each atom's field on itself, taking an atom to be all the points that lie nearest to it.", "In its projected form, r²SCAN sees the spin density only along the direction that is being tested, so a tilt of the spins away from that direction has no exchange field. Symmetry lets the spins cant when they lie along some of these directions. The projected form leaves out the energy of that canting, which can exceed the whole anisotropy, and reverse its sign.", "The finest k-mesh has 2,048 points. The directions' energies are summed on it by tetrahedra, which have no smearing but converge more slowly with the k-mesh. The density, the spin and orbital moments and the elements' shares have a Gaussian smearing of 0.1 eV. The PAW data and the cutoff, of 528 eV, are the defaults of the DFT code.", "The remaining notes are on the crystal's structure and ground state.", "DFT often gives a metal weak moments that the real one lacks, so this one's may not be real."]}, "run_times": {"this_property": ["r²SCAN single point (14 atoms, 256 k-points, spin-polarised): 40 s on 8 vCPUs (Intel Xeon).", "NumPy and SciPy, dipolar sum over the spin density: 7 s on 8 vCPUs (Intel Xeon).", "r²SCAN single point with force-theorem magnetic anisotropy, continued from the converged state, 2 runs (14 atoms, 256 k-points, spin-polarised): 2.1 min and 7.2 min (2,048-point k-mesh for the non-self-consistent bands) on 8 vCPUs (Intel Xeon).", "Together these used 81 vCPU-minutes."]}}